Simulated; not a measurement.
{"formula": "Zr3N4", "space_group": "I-43d", "property": "dielectric response", "method": {"name": "r²SCAN perturbation theory, at 0 K", "program": "dft", "known_error": "In our tests against measurements, in r²SCAN, electronic permittivities over 5, in transition metals' compounds, were typically 16% too high (12 crystals), and static ones over 40 were from 6 to 130% too high, the largest worst (8, mostly measured at room temperature)."}, "notes": ["In our tests on crystals that have gaps under 1.5 eV and no Pb or Bi, the electronic permittivity was up to 40% off.", "The indices and the reflectance, at normal incidence, hold well below the gap and above the vibrations, and the polarisability is by Clausius and Mossotti's relation.", "Tensors have x along a and y in the plane of a and b, and a Born tensor is that of the atom at its site's listed position, with a row for each direction of the field.", "The listed frequencies are harmonic, at Γ and transverse, with each degenerate set given once. Stability away from Γ wasn't calculated.", "The static permittivity is for a cell that keeps its shape, so it leaves out any part from a piezoelectric strain.", "The remaining notes are on the crystal's structure and ground state.", "The measured crystal that matches it was made under high pressure, and may be only metastable at normal pressure.", "A real form can lie above another if it is made at high pressure or temperature. DFT can also misrank two forms, as r²SCAN puts rutile above anatase, and hcp Co above bcc."], "caution": "The crystal's structure or ground state is in some doubt; see the notes after the results.", "structure": {"cell": {"a": 6.777}, "sites": [["Zr", "12a", 0.375, 0, 0.25], ["N", "16c", 0.0645, 0.0645, 0.0645]], "relaxed_in": "r²SCAN", "starting_structure": "a measured one from the Crystallography Open Database"}, "values": {"static_permittivity": 44.1, "electronic_permittivity": 11.2, "ionic_permittivity": 32.8, "refractive_index": 3.35, "principal_refractive_indices": [3.354, 3.354, 3.354], "birefringence": 0.0, "reflectance_below_the_gap": 0.292, "electronic_polarisability_Å3_per_formula_unit": 14.4, "static_permittivity_tensor": [[44.1, 0, 0], [0, 44.1, 0], [0, 0, 44.1]], "electronic_permittivity_tensor": [[11.2, 0, 0], [0, 11.2, 0], [0, 0, 11.2]], "born_charges_e": [{"site": "Zr", "mean": 5.11, "tensor": [[4.71, 0, 0], [0, 5.31, 0.19], [0, -0.19, 5.31]]}, {"site": "N", "mean": -3.83, "tensor": [[-3.83, -0.3, -0.03], [-0.03, -3.83, -0.3], [-0.3, -0.03, -3.83]]}], "infrared_active_frequencies_cm-1": [126, 256, 344, 394, 494], "permittivity_that_each_adds": [0.0, 17.7, 7.79, 7.29, 0.01], "other_optical_frequencies_cm-1": [143, 188, 246, 292, 302, 399, 478, 572, 590, 655, 676], "highest_polar_longitudinal_frequency_cm-1": 635}, "measured": ["Measured on Zr3N4 (phase not stated): refractive index 3.2.", "Measured on Zr3N4 (amorphous): static permittivity 36 (film, grown by atomic layer deposition)."], "ground_state": {"method": "r²SCAN", "program": "dft", "energy_above_hull_meV_per_atom": 61, "magnetic_order": "none"}, "notes_on_the_results": {"notes": ["Of the 32.8 that the ions add to the mean permittivity, 17.7 comes from the vibration at 256 cm⁻¹ (kinetic energy 50% N and 50% Zr), 7.79 from that at 344 cm⁻¹ (54% Zr and 46% N) and 7.29 from that at 394 cm⁻¹ (92% N). The polar vibrations' mean frequency, weighted by what each adds and taken over inverse squares, is 293 cm⁻¹.", "The lowest optical vibration's kinetic energy is 98% Zr, and the highest one's 100% N.", "The remaining notes are on the crystal's structure and ground state.", "The crystal lies 61 meV per atom above another structure of this formula, one from the Materials Project in space group Pnma.", "At its size, the gap in r²SCAN is typically 20 to 40% too narrow, by our tests, and can be under half the real one."]}, "run_times": {"this_property": ["r²SCAN DFPT Γ-point phonons, permittivity and Born charges with their ground state (14 atoms, 6×6×6 k-mesh, 6×6×6 k-mesh for the field's response in a reduced basis): 3.6 min on 16 vCPUs (AMD EPYC)."]}}